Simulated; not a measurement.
{"material": "amorphous SiO₂/largely crystalline HfO₂ with an oxide layer of 75% Li and 25% Ca", "family": "dipole layers between amorphous silica and largely crystalline hafnia", "design": {"dopant": "Li", "codopant": "Ca", "share": 25}, "added_cations_1e14_per_cm2": {"Ca": 1.81, "Li": 5.44}, "method": "Learned potentials made this structure. NEP89 quenched the two films, and PET-MAD relaxed them, and then, with every mass set to 25 u, melted the middle of the stack at 5000 K, held it at 3200 K for 4.5 ps, cooled it to 1400 K in 9 ps and then to 100 K, and relaxed it. r²SCAN at 500 eV (PAW, Γ point, dipole correction) then relaxed it for up to 12 steps, towards 0.12 eV/Å. Atoms tagged 0 stayed where the potentials put them, and those tagged 2 moved as one body. The undoped stacks' and crystalline oxides' values were calculated beforehand in the DFT code, with the same PAW files. A threshold shift is the vacuum step of a blank, which is the same stack with a layer of HfO₂, less this stack's.", "check_against_measurements": "This method missed its check: for six elements, differences between mean shifts were 0.32 V off, where 0.25 was allowed and predicting no change gives 0.44. That supports a large change's direction, and not its size. The other quantities are unchecked. No measured shift was compared for Ca. No measured shift was compared for Li.", "limits": "There is no silicon channel, gate metal or fixed charge, and the layer was put at the interface by hand. The potentials have no explicit long-range electrostatics. PET-MAD's energies favour large dipoles more than r²SCAN's do, so it probably exaggerates differences between layers. The slab's free faces can set its gap. The melt's height is fixed by an assumed volume for each oxide, which the added thickness mostly repeats.", "note": "This is one small glass. Its step scatters from glass to glass by 0.6 to 1.2 V, depending on the layer, so only the mean of many is a prediction. A state's shares are as the DFT code divides it among the atoms, and another division would give other shares.", "zero_of_the_shifts": "The blank only adds HfO₂ to HfO₂, which should shift nothing, yet its vacuum step lies 0.26 ± 0.05 V from that of the stack with no layer, for an unknown cause. So the zero of these shifts is unsure by about that much, and those from the blank were mostly more negative than the measured ones.", "threshold_shift_of_all_cells_V": {"mean": -0.872, "standard_error": 0.086, "cells": 127, "mean_from_the_stack_with_no_layer": -0.613}, "r2SCAN": {"vacuum_step_hafnia_less_silica_eV": -1.208, "slab_gap_eV": 3.687, "highest_filled_state_shares": {"O": 0.94, "Si": 0.0, "Hf": 0.05, "Li": 0.01, "Ca": 0.0}, "lowest_empty_state_shares": {"O": 0.44, "Si": 0.0, "Hf": 0.56, "Li": 0.0, "Ca": 0.0}, "threshold_shift_V": -0.22, "largest_force_left_eV_per_angstrom": 0.068, "dopants": {"Ca": {"effective_coordination_number": 4.63, "oxygen_bond_angstrom": 2.405, "share_of_its_oxygens_on_Si": 0.56, "share_of_its_oxygens_on_Hf": 0.67}, "Li": {"effective_coordination_number": 3.2, "oxygen_bond_angstrom": 1.968, "share_of_its_oxygens_on_Si": 0.72, "share_of_its_oxygens_on_Hf": 0.67}}, "Si_O_Si_bridges": 40, "oxygens_on_one_Si": 16, "O_O_bonds": 0}, "structure_from_the_learned_potentials": {"cell_angstrom": [10.5, 10.5, 28.0], "elements": "O Si Si Si O O O Si O O O Si Si O Si O Si Si Si O Si O O Si O O O Si Si O O O O O Si O O Si O O Si O O O O Si O O Si O O O O Si O Si O O O Si Si O O Si O O O O O O O O O O O O O O O Hf O O O Hf O O O Hf O O Hf O Hf O O O O Hf O O O Hf O O Hf O O Hf Hf Hf O O O Hf O Hf O O O O O Hf Hf Hf Hf O O O Hf Hf O O Hf O O O Hf Hf Hf O Hf O O O Li Li Ca O O O Li O Ca Li Li O Li", "tags": "0011110000011011100100011010011000111010011111001101010011111000110111101221211111121212122121112112222112212112212122121212211112221222112122211111111111111", "positions_angstrom": [[3.377, 3.662, 6.118], [4.443, 4.417, 7.102], [7.297, 6.732, 9.223], [2.37, 1.942, 10.647], [9.603, 6.365, 11.433], [1.843, 8.85, 12.501], [4.053, 10.207, 8.567], [3.452, 9.07, 7.564], [10.32, 10.194, 5.931], [0.429, 7.787, 7.215], [9.6, 4.135, 7.429], [5.094, 0.851, 15.052], [4.72, 0.102, 9.996], [0.727, 4.237, 5.474], [2.764, 5.899, 14.813], [3.893, 1.498, 10.304], [0.389, 9.219, 13.05], [1.226, 7.245, 8.563], [0.24, 4.218, 8.548], [5.795, 4.813, 13.663], [5.361, 7.169, 7.046], [0.87, 9.965, 8.386], [9.397, 2.346, 5.441], [9.692, 7.814, 10.66], [9.094, 0.084, 9.836], [4.699, 8.564, 6.66], [7.99, 2.172, 10.772], [9.644, 3.925, 5.842], [10.428, 0.563, 9.061], [10.355, 8.487, 14.369], [7.549, 10.354, 12.106], [4.219, 6.012, 6.979], [7.773, 5.666, 8.074], [6.551, 6.678, 6.054], [0.873, 1.758, 13.061], [4.745, 4.421, 11.335], [10.005, 3.856, 9.962], [0.819, 9.331, 6.886], [3.817, 5.422, 15.956], [2.749, 7.837, 8.401], [1.814, 3.294, 6.321], [8.47, 7.849, 9.575], [1.031, 1.315, 9.994], [5.244, 1.178, 18.818], [6.387, 3.842, 16.104], [4.642, 5.404, 12.664], [6.019, 4.172, 6.709], [0.948, 5.666, 8.659], [7.717, 0.537, 10.694], [6.32, 0.375, 9.823], [9.992, 1.498, 7.808], [9.758, 8.875, 11.883], [1.41, 1.772, 5.91], [3.607, 4.582, 10.107], [2.364, 9.515, 6.435], [7.235, 5.285, 6.564], [3.177, 5.163, 13.4], [2.356, 3.545, 10.516], [0.625, 7.821, 9.953], [9.172, 3.178, 11.204], [8.123, 5.854, 11.98], [4.112, 3.984, 8.626], [5.928, 7.349, 8.574], [10.37, 1.303, 6.227], [7.789, 6.604, 13.364], [10.268, 2.516, 12.158], [1.483, 3.366, 7.919], [5.444, 1.824, 13.812], [4.408, 9.725, 11.325], [8.346, 4.247, 12.139], [2.997, 6.007, 10.334], [8.346, 4.826, 5.448], [2.264, 1.508, 12.222], [3.348, 5.186, 20.742], [10.346, 10.435, 20.739], [8.969, 0.242, 18.864], [6.846, 7.713, 20.552], [7.789, 2.07, 17.872], [4.822, 7.014, 12.555], [3.388, 8.933, 18.678], [5.038, 6.301, 18.907], [1.533, 1.452, 18.914], [4.206, 1.799, 16.05], [10.348, 3.712, 22.128], [0.18, 1.636, 16.49], [8.596, 2.418, 22.499], [7.55, 5.27, 17.929], [1.597, 1.049, 21.021], [6.341, 0.201, 15.931], [5.096, 7.671, 22.507], [3.348, 3.711, 22.124], [4.319, 10.051, 14.269], [5.099, 1.048, 21.022], [1.282, 9.127, 18.626], [1.256, 5.473, 15.257], [2.963, 7.522, 14.622], [3.346, 2.46, 20.538], [6.706, 7.375, 18.252], [4.551, 3.715, 18.341], [1.601, 4.858, 22.558], [3.347, 10.433, 20.736], [8.597, 6.304, 21.039], [1.596, 2.418, 22.492], [6.339, 7.038, 16.204], [3.315, 5.426, 18.022], [8.597, 10.115, 22.555], [10.348, 5.188, 20.746], [9.57, 5.751, 17.616], [10.346, 8.968, 22.134], [3.754, 8.649, 12.927], [7.937, 8.918, 17.65], [5.097, 2.417, 22.494], [10.34, 2.464, 20.54], [7.048, 5.489, 15.235], [5.098, 4.857, 22.557], [9.871, 8.744, 18.722], [10.338, 7.715, 20.553], [8.594, 7.672, 22.514], [10.186, 3.867, 17.739], [6.846, 2.461, 20.539], [8.708, 6.966, 19.025], [8.596, 1.051, 21.024], [6.862, 0.148, 17.885], [5.099, 6.3, 21.035], [6.848, 3.71, 22.127], [1.608, 5.894, 18.905], [3.192, 7.51, 17.379], [7.1, 6.065, 10.706], [6.521, 3.572, 18.071], [3.347, 8.966, 22.131], [6.849, 5.186, 20.744], [1.598, 10.114, 22.552], [0.851, 3.486, 15.999], [5.096, 10.113, 22.553], [1.594, 7.672, 22.506], [8.599, 4.859, 22.559], [10.134, 1.885, 18.316], [3.426, 1.862, 17.975], [6.847, 8.966, 22.133], [9.019, 5.453, 15.693], [1.597, 6.301, 21.035], [6.848, 10.433, 20.739], [3.345, 7.711, 20.55], [1.279, 2.702, 14.254], [4.754, 3.485, 15.197], [6.317, 3.094, 12.818], [1.578, 8.827, 16.22], [10.317, 7.556, 17.087], [2.362, 3.534, 17.185], [0.272, 0.305, 13.415], [4.208, 1.081, 12.617], [3.18, 10.399, 17.421], [7.975, 9.003, 13.738], [10.252, 6.726, 15.004], [4.468, 7.415, 15.999], [5.484, 9.028, 18.439], [1.336, 5.718, 11.012]]}, "structure_after_r2SCAN": {"cell_angstrom": [10.5, 10.5, 28.0], "elements": "O Si Si Si O O O Si O O O Si Si O Si O Si Si Si O Si O O Si O O O Si Si O O O O O Si O O Si O O Si O O O O Si O O Si O O O O Si O Si O O O Si Si O O Si O O O O O O O O O O O O O O O Hf O O O Hf O O O Hf O O Hf O Hf O O O O Hf O O O Hf O O Hf O O Hf Hf Hf O O O Hf O Hf O O O O O Hf Hf Hf Hf O O O Hf Hf O O Hf O O O Hf Hf Hf O Hf O O O Li Li Ca O O O Li O Ca Li Li O Li", "tags": "0011110000011011100100011010011000111010011111001101010011111000110111101221211111121212122121112112222112212112212122121212211112221222112122211111111111111", "positions_angstrom": [[3.377, 3.662, 6.118], [4.443, 4.417, 7.102], [7.294, 6.726, 9.224], [2.387, 1.949, 10.606], [9.629, 6.395, 11.403], [1.735, 8.709, 12.38], [4.053, 10.207, 8.567], [3.452, 9.07, 7.564], [10.32, 10.194, 5.931], [0.429, 7.787, 7.215], [9.6, 4.135, 7.429], [4.933, 0.788, 14.768], [4.735, 0.107, 9.963], [0.727, 4.237, 5.474], [2.674, 5.808, 14.567], [3.923, 1.506, 10.3], [0.304, 9.164, 12.941], [1.226, 7.245, 8.563], [0.24, 4.218, 8.548], [5.857, 4.749, 13.51], [5.361, 7.169, 7.046], [0.87, 9.965, 8.386], [9.397, 2.346, 5.441], [9.673, 7.826, 10.605], [9.083, 0.151, 9.844], [4.699, 8.564, 6.66], [7.883, 2.206, 10.776], [9.644, 3.925, 5.842], [10.428, 0.563, 9.061], [10.196, 8.403, 14.212], [7.52, 10.363, 12.115], [4.219, 6.012, 6.979], [7.773, 5.666, 8.074], [6.551, 6.678, 6.054], [0.843, 1.683, 12.985], [4.813, 4.404, 11.219], [9.997, 3.816, 9.943], [0.819, 9.331, 6.886], [3.654, 5.29, 15.757], [2.749, 7.837, 8.401], [1.814, 3.294, 6.321], [8.459, 7.855, 9.52], [1.07, 1.332, 9.923], [4.79, 0.918, 18.502], [6.136, 3.662, 15.852], [4.716, 5.388, 12.544], [6.019, 4.172, 6.709], [0.948, 5.666, 8.659], [7.696, 0.554, 10.706], [6.329, 0.354, 9.801], [9.992, 1.498, 7.808], [9.691, 8.945, 11.756], [1.41, 1.772, 5.91], [3.608, 4.585, 10.084], [2.364, 9.515, 6.435], [7.235, 5.285, 6.564], [3.216, 5.096, 13.195], [2.368, 3.551, 10.506], [0.617, 7.83, 9.929], [9.15, 3.133, 11.168], [8.183, 5.838, 11.981], [4.112, 3.984, 8.626], [5.928, 7.349, 8.574], [10.37, 1.303, 6.227], [7.89, 6.525, 13.408], [10.181, 2.291, 12.044], [1.483, 3.366, 7.919], [5.284, 1.786, 13.554], [4.366, 9.676, 11.223], [8.456, 4.246, 12.138], [3.016, 6.019, 10.314], [8.346, 4.826, 5.448], [2.241, 1.466, 12.158], [2.972, 5.023, 20.37], [9.971, 10.272, 20.367], [8.579, 0.118, 18.534], [6.471, 7.55, 20.179], [7.382, 1.959, 17.628], [4.885, 6.995, 12.457], [3.083, 8.886, 18.334], [4.791, 6.058, 18.532], [1.176, 1.283, 18.524], [4.004, 1.689, 15.764], [9.972, 3.549, 21.755], [-0.322, 1.676, 16.048], [8.22, 2.255, 22.127], [7.366, 5.162, 17.45], [1.221, 0.886, 20.649], [6.18, 0.102, 15.613], [4.721, 7.508, 22.135], [2.972, 3.548, 21.752], [4.174, 9.992, 14.019], [4.723, 0.885, 20.649], [0.938, 9.013, 18.308], [1.14, 5.475, 14.925], [2.922, 7.425, 14.426], [2.97, 2.296, 20.166], [6.434, 7.209, 17.868], [4.222, 3.533, 18.017], [1.225, 4.695, 22.186], [2.971, 10.27, 20.364], [8.222, 6.141, 20.666], [1.221, 2.255, 22.12], [6.181, 6.888, 15.852], [2.976, 5.236, 17.7], [8.222, 9.952, 22.183], [9.972, 5.025, 20.374], [9.583, 5.644, 17.57], [9.971, 8.805, 21.762], [3.67, 8.545, 12.756], [7.629, 8.802, 17.298], [4.722, 2.254, 22.121], [9.964, 2.3, 20.168], [7.073, 5.263, 15.165], [4.722, 4.694, 22.185], [9.531, 8.66, 18.395], [9.963, 7.552, 20.18], [8.219, 7.509, 22.141], [9.905, 3.687, 17.654], [6.47, 2.298, 20.167], [8.372, 6.833, 18.698], [8.221, 0.888, 20.652], [6.526, 0.014, 17.6], [4.724, 6.137, 20.663], [6.473, 3.547, 21.754], [1.096, 5.735, 18.474], [2.87, 7.341, 17.176], [7.142, 6.062, 10.718], [6.22, 3.528, 17.806], [2.972, 8.803, 21.758], [6.474, 5.023, 20.371], [1.223, 9.95, 22.18], [0.366, 3.555, 15.679], [4.72, 9.95, 22.181], [1.219, 7.509, 22.133], [8.223, 4.696, 22.187], [9.787, 1.747, 17.928], [3.058, 1.75, 17.575], [6.472, 8.803, 21.761], [9.154, 5.002, 15.547], [1.222, 6.138, 20.663], [6.472, 10.27, 20.367], [2.969, 7.548, 20.178], [1.181, 2.752, 14.09], [4.573, 3.375, 14.844], [6.163, 3.023, 12.49], [1.317, 8.626, 15.921], [9.985, 7.44, 16.781], [1.967, 3.479, 16.875], [0.354, 0.216, 13.429], [4.104, 0.92, 12.419], [2.799, 10.245, 16.986], [7.795, 9.011, 13.823], [10.007, 6.565, 14.711], [4.287, 7.277, 15.834], [5.165, 8.837, 18.028], [1.373, 5.809, 11.06]]}, "run_times": ["melt and quench of 2 cells with the learned potential PET-MAD, 64 runs (157 atoms): 1,968 to 5,883 s each on 4 vCPUs (AMD EPYC, Intel Xeon).", "r²SCAN relaxation, 127 runs (157 atoms): 94 to 970 s each on 16 vCPUs (AMD EPYC, Intel Xeon).", "HSE06 single point, 4 runs (157 atoms): 369 to 795 s each on 16 vCPUs (AMD EPYC, Intel Xeon)."]}